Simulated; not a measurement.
{"formula": "Ca4LaO(BO3)3", "space_group": "Cm", "property": "the elastic constants, and the bulk, shear and Young's moduli", "method": {"name": "small strains, starting from the crystal as relaxed in optB86b-vdW", "program": "VASP 6.6.1", "run_in": "optB86b-vdW", "as_run": ["VASP strained the relaxed crystal, in optB86b-vdW."], "in_general": "The cell is strained slightly along each independent direction, its atoms are relaxed, and the elastic constants are read from the stresses, in the ground state's own method and magnetic order. The moduli are Hill's means for a dense polycrystal at 0 K. They say how a perfect crystal gives at first, and nothing of when it yields or breaks. Our DFT code, VASP or ABINIT gives the forces and stresses, and our own scripts fit the constants to them. Outside our DFT code they also relax the atoms, and they correct VASP's stress for its cutoff."}, "notes": ["VASP strained the relaxed crystal, in optB86b-vdW."], "structure": {"cell": {"a": 8.134, "b": 16.058, "c": 3.619, "beta": 101.33}, "sites": [["Ca", "4b", 0, 0.1142, 0], ["Ca", "4b", 0.1286, 0.3179, 0.3365], ["La", "2a", 0.3534, 0, 0.6634], ["B", "2a", 0.7402, 0, 0.3756], ["B", "4b", 0.3137, 0.1955, 0.7586], ["O", "2a", 0.1727, 0, 0.0804], ["O", "2a", 0.5662, 0, 0.2744], ["O", "4b", 0.1594, 0.1688, 0.5587], ["O", "4b", 0.324, 0.2703, 0.9507], ["O", "4b", 0.3255, 0.4248, 0.4255], ["O", "4b", 0.457, 0.1477, 0.7612]], "relaxed_in": "optB86b-vdW", "starting_structure": "a measured one from the Crystallography Open Database"}, "values": {"bulk_modulus_in_GPa": 100, "shear_modulus_in_GPa": 39, "Young's_modulus_in_GPa": 104}, "notes_on_the_results": {"notes": ["Elastic constants in GPa (atoms relaxed under strains of about 1%, x along a and y in the plane of a and b): C₁₁ = 154, C₁₂ = 66.6, C₁₃ = 83.3, C₂₂ = 160, C₂₃ = 65.6, C₃₃ = 155, C₄₄ = 30.7, C₅₅ = 38.6, C₆₆ = 46.3, C₁₅ = −1.7, C₂₅ = 0.7, C₃₅ = 5.2, C₄₆ = 5.7.", "A polycrystal, by Hill's mean: bulk modulus 99.9 GPa, shear modulus 39.2 GPa, Young's modulus 104 GPa, Poisson's ratio 0.33."]}, "run_times": {"this_calculation": ["The learned potential PET-OMat, finite-difference Hessian to precondition DFT's relaxation, 9 runs (18 atoms): 12 to 27 s each on 4 vCPUs, summing to 2.5 min.", "VASP, optB86b-vdW relaxation in a fixed cell for the elastic constants, 9 runs (18 atoms, 81 k-points): from 2.7 min (2 steps) to 10 min (6 steps) on 32 vCPUs, summing to 50 min.", "Together these used 27 vCPU-hours."]}}